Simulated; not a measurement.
{"formula": "Ge3Sb4O12", "space_group": "I-43d", "property": "surface energy and band edges", "of": {"face": "(2 1 1)", "terminations": ["SbO, with SbO at 0.46 Å and O at 0.68 Å beneath it as cut", "O, with Sb at 0.30 Å, O at 0.62 Å and O at 1.50 Å beneath it as cut"]}, "method": {"name": "r²SCAN on a slab", "program": "dft"}, "notes": ["The cut breaks 4.4 Sb–O (2.01 Å) bonds per nm², besides 10.3 Sb–O (2.73 Å) contacts, for the two new faces together.", "The slab's two sides differ, so its energy and stress are their means, and any pair of numbers is in the order of the terminations.", "The slab is bare and stoichiometric. A learned potential (PET-OMat) chose its cut.", "The values leave out spin–orbit coupling.", "The remaining notes are on the crystal's structure and ground state.", "The gap in r²SCAN is typically 20 to 30% too narrow, by our tests."], "caution": "Some of these results are doubtful; see the notes after them.", "values": {"mean_surface_energy_J_per_m2": null, "ionisation_energy_eV": null, "electron_affinity_eV": null}, "structure": {"cell": {"a": 10.553}, "sites": [["Ge", "12a", 0.375, 0, 0.25], ["Sb", "16c", 0.0979, 0.0979, 0.0979], ["O", "48e", 0.0337, 0.1189, 0.6786]], "relaxed_in": "r²SCAN", "starting_structure": "a calculated one from the Materials Project", "slab": {"atoms": 190, "thickness_A": 21.5, "surface_cell": {"a": 9.14, "b": 14.92, "gamma": 90.0}}}, "ground_state": {"method": "r²SCAN", "program": "dft", "energy_above_hull_meV_per_atom": 8, "magnetic_order": "none"}, "notes_on_the_results": {"notes": ["As cut, the slab has an electric field inside, from a polar cut or from charge that passes between its sides, and it wasn't relaxed. Another termination of this face needn't have one. Such a field tilts a slab's levels, and makes its energy depend on its thickness. So its figures are unreliable, and none is given as a value."], "on_the_method": {"known_error": "None applies, since it gives no value."}}, "run_times": {"this_property": ["The learned potential PET-OMat, first guess at the structure, which DFT may not use (38 atoms): 11 s on 4 vCPUs (AMD EPYC).", "The learned potential PET-OMat, screening and relaxations of candidate slabs, 6 runs: from 12 s (at most 128 atoms) to 10 min (at most 200 atoms, 5 faces) on 16 vCPUs, summing to 28 min.", "r²SCAN relaxation in a fixed cell (76 atoms, 4 k-points, cell with vacuum, 7 steps): 2.9 min on 4 vCPUs (Intel Xeon 6975P-C).", "r²SCAN single point (76 atoms, 9 k-points, cell with vacuum): 58 s on 16 vCPUs (AMD EPYC).", "r²SCAN single point (38 atoms, 36 k-points): 53 s on 4 vCPUs (AMD EPYC).", "r²SCAN relaxation in a fixed cell, 3 runs (4 k-points, cell with vacuum): from 93 s (114 atoms, 8 steps) to 2.5 min (76 atoms, 11 steps) on 16 vCPUs, summing to 6.0 min.", "r²SCAN single point, 13 runs: from 23 s (76 atoms, 4 k-points, cell with vacuum) to 26 min (190 atoms, 24 k-points, cell with vacuum) on 16 vCPUs, summing to 73 min.", "r²SCAN single point, 3 runs (38 atoms): from 55 s (32 k-points) to 66 s (36 k-points) on 4 vCPUs (Intel Xeon), summing to 3.1 min.", "r²SCAN single point, 2 runs (228 atoms, 24 k-points, cell with vacuum): 22 to 29 min each on 32 vCPUs (Intel Xeon).", "r²SCAN single point with band energies, 2 runs (114 atoms, cell with vacuum): 2.6 min (4 k-points, bands at 12 k-points) and 3.7 min (9 k-points, bands at 14 k-points) on 16 vCPUs (Intel Xeon).", "r²SCAN single point with band energies, 2 runs (38 atoms, bands at 1 k-point): 22 s (2×2×2 k-mesh) and 35 s (3×3×3 k-mesh) on 4 vCPUs (Intel Xeon).", "HSE06 single point with band energies (38 atoms, 2×2×2 k-mesh, bands at 2 k-points): 95 s on 16 vCPUs (Intel Xeon).", "HSE06 single point, 2 runs (76 atoms, 4 k-points, cell with vacuum): 3.8 to 7.3 min each on 16 vCPUs (Intel Xeon).", "Together these used 62 vCPU-hours.", "These runs were for 6 cuts of its faces together."]}}